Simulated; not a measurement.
{"formula": "Sc2GeS4", "space_group": "Pnma", "property": "refractive index and optical absorption", "method": {"name": "r²SCAN by independent particles, moved to HSE06's gap, without excitons, local fields, phonons or spin–orbit coupling", "program": "dft", "known_error": "In our tests on 54 crystals with direct gaps over 1.2 eV, it missed the refractive index measured below the gap by 3% on average, while Abbe numbers were about a quarter too high, and absorption near the edge was often only half the measured."}, "notes": ["The onsets share the error of HSE06's gap. In our tests on 150 semiconductors to which it gave 1 to 4 eV, HSE06 missed the measured gap by 0.3 eV on average, and was up to about 1 eV too narrow in ionic ones.", "The remaining notes are on the crystal's structure and ground state.", "The gap in r²SCAN is typically 20 to 30% too narrow, by our tests."], "caution": "Some of these results are doubtful; see the notes after them.", "structure": {"cell": {"a": 11.869, "b": 3.719, "c": 13.451}, "sites": [["Sc", "4c", 0.0797, 0.25, 0.1195], ["Sc", "4c", 0.0823, 0.25, 0.5863], ["Ge", "4c", 0.3055, 0.25, 0.329], ["S", "4c", 0.0827, 0.25, 0.9255], ["S", "4c", 0.2884, 0.25, 0.6644], ["S", "4c", 0.3784, 0.25, 0.9667], ["S", "4c", 0.4631, 0.25, 0.2204]], "relaxed_in": "r²SCAN", "starting_structure": "a calculated one from the Alexandria database"}, "values": {"refractive_index_at_long_wavelengths": 2.81, "electronic_permittivity": 7.88, "refractive_index_at_589_nm": 3.13, "refractive_index_at_589_nm_by_polarisation": {"along a": 3.06, "along b": 3.2, "along c": 3.12}, "birefringence_at_long_wavelengths": 0.095, "birefringence_at_589_nm": 0.143, "abbe_number": null, "onset_of_direct_absorption_at_1_per_μm_eV": 2.3, "onset_above_band_gap_eV": 0.41, "onset_of_direct_absorption_at_10_per_μm_eV": 3.11, "direct_absorption_at_589_nm_per_μm": 0.079, "efficiency_of_an_ideal_solar_cell_0.5_μm_thick_by_direct_absorption_percent": 12.9}, "ground_state": {"method": "r²SCAN", "program": "dft", "energy_above_hull_meV_per_atom": 78, "magnetic_order": "none"}, "notes_on_the_results": {"notes": ["Every transition is moved up by 0.50 eV, which makes the least direct gap 1.95 eV, as in HSE06. The band gap in HSE06 is 1.88 eV, and without phonons nothing is absorbed between the two.", "The transition across r²SCAN's least direct gap, at Γ, is forbidden or nearly so: its Kane energy 2|p|²/m is under 0.01 eV. The first transition at that point whose mean Kane energy is 1 eV or more lies 1.22 eV higher.", "Direct absorption that is under 1 per μm, but can still matter in a thick piece, begins at the least direct gap of 1.95 eV.", "Some polarisation reaches 1 per μm at 2.21 eV, and at 2.38 eV all of them do, a spread of 0.17 eV. By axis, it is first reached at 2.31 eV along a, 2.38 eV along b and 2.21 eV along c.", "Up to 9 eV, the mean ε₂, smoothed, has a peak of 14 at 4.1 eV.", "Light of 589 nm lies above the direct gap, so the index there is the real part of a complex one, which we haven't tested and which can change fast with the wavelength. The mean index rises by 0.2718 from 656 to 486 nm, for an Abbe number of 7.8, which doesn't count, since the crystal absorbs at or near those wavelengths.", "Sunlight (AM1.5G) offers 17.4 mA/cm² above the band gap of 1.88 eV, of which a film 500 nm thick on a mirror, with no reflection at its front, absorbs 9.0 by direct transitions. With only the radiative loss of a perfect absorber with that gap, a film's efficiency would be 12.9%."]}, "run_times": {"this_property": ["HSE06 single point with band energies (28 atoms, 24 k-points, bands at 5 k-points): 48 s on 32 vCPUs (AMD EPYC).", "r²SCAN single point with independent-particle optics, 2 runs (28 atoms, 32 k-points): 53 s (1 k-point for the optics, 80 empty bands) and 24 min (152 empty bands) on 4 vCPUs (AMD EPYC).", "Together these used 2.1 vCPU-hours."]}}